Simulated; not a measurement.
{"formula": "LaMg5Zn2", "space_group": "Immm", "property": "optical response and colour of a metal", "method": {"name": "r²SCAN", "program": "dft", "known_error": "In our tests on 21 metals, its reflectance near 633 nm missed the measured one by 4 percentage points in the median, but by 19 to 28 in copper, TiN and AuAl₂, and in an earlier test by 38 in VN."}, "notes": ["The spectrum is that of independent particles, without local fields or spin–orbit coupling. The free electrons' damping isn't calculated, but taken as 0.1 eV. The transitions between bands are smeared by 0.1 eV, and their lifetimes, which would smooth peaks and dips, are left out.", "A reflectance is a flat surface's at normal incidence, and the colour is that of its mirror reflection in daylight. They and ε are means over polarisations. The film is free-standing and has that mean ε, and the sunlight is AM1.5G. The sphere is far smaller than the wavelength, and a value for a range is a mean over photon energy.", "r²SCAN misplaces the f levels of La, so the transitions from or to them are unreliable.", "The lowest plasmon is taken as the first energy at which ε₁ rises through zero with an ε₂ under 2, or under 5 if that zero is sharp. The strongest peak of energy loss can lie far higher. Over 8 eV ε₁ often grazes zero, so the plasmon can be many eV wide, and another zero could have counted. Its energy hasn't been tested against measurement."], "values": {"unscreened_plasma_energy_of_free_electrons_eV": 5.04, "least_unscreened_plasma_energy_over_polarisations_eV": 4.55, "polarisation_of_plasmon_and_onset": "along a", "lowest_plasmon_eV": 11.28, "interband_onset_eV": null, "reflectance_percent": {"450 nm": 63, "550 nm": 69, "633 nm": 70, "650 nm": 70}, "permittivity_at_633_nm": {"ε1": -15, "ε2": 21}, "interband_ε2": {"0.5 eV": 66, "0.75 eV": 39, "1 eV": 30, "1.25 eV": 35, "1.5 eV": 33, "2 eV": 20, "3 eV": 11, "5 eV": 2.4}, "plasmonic_quality_−ε1/ε2_at_633_nm": 0.69, "colour_CIELAB": {"L*": 86, "a*": 0, "b*": 5, "C*": 5}, "sunlight_absorbed_by_an_opaque_piece_percent": 30, "daylight_through_a_10_nm_film_percent": 24, "width_of_hyperbolic_range_eV": 0.0, "absorption_of_a_small_sphere_in_water_um2_per_um3": {"400 to 700 nm": 16, "700 to 1350 nm": 4.0}, "mean_interband_ε2_from_800_to_2500_nm": 38}, "structure": {"cell": {"a": 4.146, "b": 8.293, "c": 10.621}, "sites": [["La", "2a", 0, 0, 0], ["Mg", "2d", 0.5, 0, 0.5], ["Mg", "8l", 0, 0.1891, 0.3466], ["Zn", "4j", 0.5, 0, 0.2356]], "relaxed_in": "r²SCAN", "starting_structure": "a calculated one from the Alexandria database"}, "ground_state": {"method": "r²SCAN", "program": "dft", "energy_above_hull_meV_per_atom": 7, "magnetic_order": "none"}, "notes_on_the_results": {"notes": ["The free electrons' plasma energy is 5.04 eV (5.8 along a, 4.6 along b and 4.7 along c). The plasmon is given for light polarised along a, where the crystal conducts best. With the transitions between bands, the lowest plasmon lies at 11.28 eV, where that polarisation's ε₁ rises through zero and ε₂, with the free electrons' part, is 0.19.", "For light polarised along a, the ε₂ of the transitions between bands is already over 1 at 0.3 eV, the lowest energy that is looked at, so no onset is given. A clear window, in which it stays under 1 just above the plasmon, is looked for only where the plasmon lies under 5 eV.", "At 633 nm, depending on the polarisation, it reflects 72% along a, 71% along b and 67% along c, a contrast of 5 points.", "The absorption of a small sphere of it in water has no strong, clear peak between 0.5 and 5 eV, but rises to 184 μm² per μm³ by 5 eV. The sphere's plasmon needs ε₁ near −3.5 and a small ε₂.", "From 1.11 eV to 1.33 eV, ε₁ is negative for one polarisation and positive for another. But to count as hyperbolic it has to be larger in size than ε₂ in both, and no such range is 0.05 eV wide. Within that stretch it comes nearest at 1.24 eV, where ε is −21 + 39i along a, 2.8 + 37i along b and −3.4 + 32i along c."]}, "run_times": {"this_property": ["r²SCAN single point with independent-particle optics (8 atoms, 384 k-points, 96-point k-mesh for the optics, 108 bands, k·p interpolation between the k-points): 70 s on 4 vCPUs (AMD EPYC)."]}}